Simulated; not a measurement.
{"formula": "AgPuTiS4", "space_group": "Imma", "property": "relaxed structure and formation energy", "method": {"name": "r²SCAN", "program": "dft", "known_error": "On compounds of Pa to Cm in our tests, with or without rVV10, it missed over 50 measured formation enthalpies by 0.07 to 0.08 eV per atom and 147 volumes by 2.2% on average."}, "notes": ["A learned potential took the relaxation's first steps, and DFT finished it. No distortion of lower symmetry was looked for, except any that an order of spins or orbitals brings, so the crystal may be unstable against one.", "The values with spin–orbit coupling rest on a further run, with no atom moved and the spins started along c. All the others leave it out. With Pa to Cm we haven't tested the coupling's effect on the formation energy against measurement, and it can differ much between functionals and between programs.", "The hull is built from a list of measured and predicted phases of these elements, in the same method. Most of those were relaxed by a learned potential and then loosely by DFT, which in a few left the potential's cell as it was.", "In our tests the cohesive energies of 22 transition metals missed by 0.4 eV per atom on average, and a compound carries its elements' errors in proportion.", "In our tests the cohesive energies of Th to Cm missed by up to 1 eV per atom.", "The density takes Pu's mass number as 244.", "A label such as S1 counts that element's sites, in the structure's order.", "Our list of phases has no other structure of this formula, so none was compared.", "A partly filled 5f shell has several states in r²SCAN, and a calculation can end in one that is up to 0.1 eV per atom above the lowest, with another gap and another ranking of the magnetic orders.", "The moments on plutonium are the spins alone, without the orbital moment, which opposes the spin and is usually as large or larger. The real moments on plutonium, and their order, may be quite different, or they may vanish. With five 5f electrons plutonium's real moment is about 1 μB at most, and with six it is zero, so a larger spin here doesn't mean a larger real moment.", "Plutonium has no stable isotope, so this crystal is radioactive.", "r²SCAN can give a metal moments that are too large, or that the real one lacks, and can choose the wrong order."], "caution": "Some of these results are doubtful; see the notes after them.", "values": {"formation_energy_eV_per_atom": -1.431, "energy_above_hull_meV_per_atom": 13, "cohesive_energy_eV_per_atom": 4.66, "band_gap_eV": 0.0, "states_at_fermi_level_per_eV_per_atom": 0.42, "unenhanced_sommerfeld_coefficient_mJ_per_K2_per_mol_of_atoms": 1.0, "density_g_per_cm3": 5.59, "volume_Å3_per_atom": 22.4, "magnetic_order": "ferromagnetic", "kind_of_order_is_decided_in_this_method": true, "net_moment_μB_per_formula_unit": 5.0, "formation_energy_with_spin_orbit_eV_per_atom": -1.428, "band_gap_with_spin_orbit_eV": 0.0, "states_at_fermi_level_with_spin_orbit_per_eV_per_atom": 0.56, "dimensions_of_bonding": 3, "is_polar": false, "nearest_neighbours_Å": {"Ti–S": 2.44, "Ag–S": 2.56, "Pu–S": 2.72}, "neighbours": {"Ag": "4 S (2 at 2.56 and 2 at 2.58 Å) [AgS₄, with angles of 89, 107 and 131°]", "Pu": "6 S (4 at 2.72 and 2 at 2.73 Å) [PuS₆ octahedron, angles 80 to 100°]", "Ti": "6 S (2 at 2.44 and 4 at 2.49 Å) [TiS₆ octahedron, angles 86 to 94°]", "S1": "2 Ti at 2.49 Å, 1 Ag at 2.56 Å and 1 Pu at 2.73 Å", "S2": "1 Ti at 2.44 Å, 1 Ag at 2.58 Å and 2 Pu at 2.72 Å"}, "shortest_distances_of_other_pairs_Å": {"Ti–Ti": 3.62, "Pu–Ti": 3.81}, "lowest_mixture_of_other_formulas": [{"formula": "AgTi4S8", "space_group": "C2/m", "share_of_atoms": 0.464, "formation_energy_eV_per_atom": -1.387, "structure_is_by_analogy": true}, {"formula": "Pu3S5", "space_group": "Pnma", "share_of_atoms": 0.286, "formation_energy_eV_per_atom": -2.052, "structure_is_by_analogy": true}, {"formula": "Ag2S", "space_group": "Cmcm", "share_of_atoms": 0.161, "formation_energy_eV_per_atom": -0.125, "structure_is_from": "the Materials Project"}, {"formula": "Pu2S3", "space_group": "Pnma", "share_of_atoms": 0.089, "formation_energy_eV_per_atom": -2.167, "structure_is_by_analogy": true}], "energy_above_that_mixture_meV_per_atom": 13}, "structure": {"cell": {"a": 7.244, "b": 8.064, "c": 10.736}, "sites": [["Ag", "4e", 0, 0.25, 0.6477], ["Pu", "4a", 0, 0, 0], ["Ti", "4c", 0.25, 0.25, 0.25], ["S", "8h", 0, 0.0388, 0.2528], ["S", "8i", 0.2493, 0.25, 0.0231]], "relaxed_in": "r²SCAN", "before_relaxation": {"source": "a calculated one from the Alexandria database", "space_group": "Imma", "cell": {"a": 7.282, "b": 8.045, "c": 10.624}, "sites": [["Ag", "4e", 0, 0.25, 0.6479], ["Pu", "4a", 0, 0, 0], ["Ti", "4c", 0.25, 0.25, 0.25], ["S", "8h", 0, 0.0389, 0.2532], ["S", "8i", 0.2448, 0.25, 0.0192]]}}, "notes_on_the_results": {"notes": ["The states at the Fermi level are averaged over about 0.1 eV. Its bands overlap so little that this average may be what gives it most of them, so they and the Sommerfeld coefficient are only rough.", "Through its 4 S, Ag shares corners with 6 Pu and 6 Ti. Through its 6 S, Pu shares edges with 2 Pu and 4 Ti, and corners with 6 Ag. Through its 6 S, Ti shares edges with 4 Pu and 2 Ti, and corners with 6 Ag.", "The formation energy is relative to fcc Ag, distorted δ-Pu (not its usual form, antiferromagnetic in r²SCAN, unlike the real metal), ω-Ti (lower in r²SCAN than its usual form) and orthorhombic S₈.", "Any gap is under 0.05 eV, as the valence and conduction bands touch or nearly do. r²SCAN puts the filled 5f levels of plutonium too high and the empty ones too low, which can close a gap, and then makes its magnetic order unreliable."]}, "run_times": {"relaxation_and_ground_state": ["The learned potential PET-OMat, first guess at the structure, which DFT may not use (14 atoms): 8 s on 4 vCPUs (AMD EPYC).", "r²SCAN single point (14 atoms, 45 k-points, spin-polarised): 88 s on 4 vCPUs (Intel Xeon).", "r²SCAN single point, 17 runs (spin-polarised): from 28 s (14 atoms, 144 k-points, light settings) to 9.4 min (56 atoms, 96 k-points) on 16 vCPUs, summing to 31 min.", "r²SCAN relaxation (14 atoms, 144 k-points, spin-polarised, 6 steps): 1.8 min on 16 vCPUs (Intel Xeon).", "r²SCAN single point with band energies, 2 runs (14 atoms, 384 k-points, spin-polarised): 47 s (bands at 11 k-points) and 3.9 min (bands at 131 k-points) on 16 vCPUs.", "r²SCAN single point with density of states (14 atoms, 4×4×4 k-mesh, 8×8×8 k-mesh for the density of states, spin-polarised): 39 s on 16 vCPUs (Intel Xeon).", "r²SCAN+SOC single point with density of states (14 atoms, 4×4×4 k-mesh, 8×8×8 k-mesh for the density of states): 5.1 min on 16 vCPUs (Intel Xeon).", "Together these used 12 vCPU-hours."]}}